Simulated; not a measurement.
{"formula": "K2PuSbS4", "space_group": "P2/m", "property": "effective masses", "method": {"name": "r²SCAN+rVV10 without spin–orbit coupling or phonons, as the bare bands' conductivity masses, averaged over each edge's carriers at 300 K", "program": "The DFT code and BoltzTraP2 26.3.1"}, "notes": ["A carrier's mass is the harmonic mean over directions.", "The distance to the next band is the least at one k-point, among the states within 0.1 eV of the edge.", "The moments are held in their order, which a real crystal may have lost at 300 K. Another order, even of nearly the same energy, can halve or double a heavy mass.", "Values are capped at 50 mₑ. A heavier mass is only rough, and the interpolation's noise can make it far too light.", "In reality an actinide's 5f bands are much changed by spin–orbit coupling and by correlation, which are left out, so the figures for any edge that is made of them are only a rough guide.", "The remaining notes are on the crystal's structure and ground state.", "A partly filled 5f shell has several states in r²SCAN, and a calculation can end in one that is up to 0.1 eV per atom above the lowest, with another gap and another ranking of the magnetic orders.", "r²SCAN puts the filled 5f levels of plutonium too high and the empty ones too low, so the real gap may be much wider than r²SCAN's.", "With spin–orbit coupling a gap in r²SCAN+rVV10 is usually too narrow, so it needn't be nearer the real one than the gap without.", "r²SCAN+rVV10 can choose the wrong magnetic order, or give one to a crystal that really has none."], "caution": "Some of these results are doubtful; see the notes after them.", "structure": {"cell": {"a": 7.101, "b": 4.097, "c": 7.596, "beta": 107.96}, "sites": [["K", "1a", 0, 0, 0], ["K", "1e", 0.5, 0.5, 0], ["Pu", "1f", 0, 0.5, 0.5], ["Sb", "1g", 0.5, 0, 0.5], ["S", "2m", 0.2377, 0, 0.7066], ["S", "2n", 0.266, 0.5, 0.2937]], "relaxed_in": "r²SCAN+rVV10", "starting_structure": "a calculated one from the Alexandria database"}, "values": {"electron_mass_mₑ": 9.6, "electron_masses_by_direction_mₑ": {"along b": 3.2, "along c": "over 50", "normal to the bc plane": "over 50"}, "electron_density_of_states_mass_mₑ": 9.1, "effective_density_of_conduction_states_at_300_K_per_cm3": 6.9e+20, "distance_to_the_next_conduction_band_of_its_spin_eV": 0.16, "hole_mass_mₑ": 5.1, "hole_masses_by_direction_mₑ": {"along b": 1.8, "at 2° from a": 38, "at 2° from the normal to the ab plane": "over 50"}, "hole_density_of_states_mass_mₑ": 12, "effective_density_of_valence_states_at_300_K_per_cm3": 1e+21, "distance_to_the_next_valence_band_of_its_spin_eV": 0.0}, "ground_state": {"method": "r²SCAN+rVV10", "program": "dft", "energy_above_hull_meV_per_atom": 27, "magnetic_order": "antiferromagnetic"}, "notes_on_the_results": {"notes": ["Electrons: 3.24 mₑ along b, 310 along c and 3800 normal to the bc plane, with a harmonic mean of 9.60. Their density-of-states mass, with all bands and valleys, is 9.10 mₑ. At the edge's own wavevector, the next band of its spin lies 0.20 eV higher. Among the states within 0.1 eV of the edge, that vertical distance falls to about 0.16 eV.", "Holes: 1.77 mₑ along b, 38.4 at 2° from a and 370 at 2° from the normal to the ab plane, with a harmonic mean of 5.06. Their density-of-states mass, with all bands and valleys, is 12.0 mₑ. At the edge's own wavevector, the next band of its spin lies 0.15 eV lower. Among the states within 0.1 eV of the edge, that vertical distance falls to zero.", "The gap of these bands, 0.83 eV, is well under HSE06's, 1.95, so their edges may be other states than the real ones, or have other shapes.", "The magnetic cell is twice as large as the crystal's primitive cell. That folds the bands, so the next band can be the same one, brought from another wavevector.", "The remaining notes are on the crystal's structure and ground state.", "The ground state's moments on plutonium are the spins alone, without the orbital moments that spin–orbit coupling brings. The real moments on plutonium, and their order, may be quite different, or they may vanish."], "on_the_method": {"known_error": "We have no test on magnets or on bands as narrow as its electrons' and holes', whose masses depend strongly on the functional, and whose real carriers often hop as small polarons."}}, "run_times": {"this_property": ["r²SCAN+rVV10 single point with band energies, 5 runs (16 atoms, 100 k-points, spin-polarised): from 74 s (bands at 39 k-points) to 3.2 min (bands at 320 k-points) on 16 vCPUs, summing to 11 min.", "BoltzTraP2, band interpolation and Boltzmann transport (16 atoms, 12 bands, 518 irreducible k-points): 4 s on 4 vCPUs (AMD EPYC).", "Together these used 2.8 vCPU-hours."]}}